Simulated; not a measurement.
{"material": "Fm-3m Ir(111) on P6/mmm NbB₂(0001)", "family": "joints between two conductors", "design": {"substrate": "NbB2", "film": "Ir", "fit": 1}, "method": "One abrupt interface between two stoichiometric slabs in vacuum, at 0 K, with the film strained to the substrate. Indices are on the axes of each space group's standard setting. Each crystal was relaxed beforehand in r²SCAN+rVV10 in VASP. The learned potential PET-MAD ranked its faces and endings, and with D3 chose the arrangement, and but for magnetic metals and some other magnets set the film's thinning and inner displacements and each slab's far face, which DFT holds as they are. r²SCAN+rVV10 in our DFT code (PAW, 480 eV, dipole correction) relaxed up to 6 Å on each side of the interface, and the same atoms of each slab alone, for up to three pairs of endings. The values are those of the pair with the highest work of separation less the cost of its two cuts, which is the potential's less what the bare slabs gain in DFT.", "check_against_measurements": {"summary": "The works were compared with published values for 30 pairs. The 6 pairs of solid elements, whose values rest on estimated surface energies, were 0.27 J/m² off (root mean square), but the 24 of a metal on a carbide, nitride or boride, mostly measured as liquid drops and then raised by 28% (the median by which the solid metals' calculated surface energies exceed their liquids' measured surface tensions), were 1.3 J/m² too high on average, and their differences hardly beat predicting none (1.15 against 1.26 J/m²). The work functions of 41 faces, nearly all of elements, were 0.31 eV off, and 0.11 eV too low on average. Works between other compounds, and the distance, are unchecked. About a fifth of the library was added after this comparison: most of its magnets, ordered alloys and semimetals, every crystal of over 24 atoms, and those with Pr, Nd or a noble gas.", "properties": {"work of separation": {"bar": "missed, with an error in a change of 1.18 J/m², against a bar of 0.45 and 1.44 for predicting no change", "least_change_taken_as_resolved": "1.45 J/m²"}, "contact potential": {"bar": "missed, with an error in a change of 0.41 eV, against a bar of 0.30 and 0.82 for predicting no change", "least_change_taken_as_resolved": "0.45 eV"}}}, "warnings": ["Nothing tests how far the two crystals would react in time, or whether this interface could be grown. Other faces, endings or oxygen contents can give very different values."], "substrate": {"formula": "NbB2", "space_group": "P6/mmm", "lattice_lengths_A": [3.098, 3.098, 3.32], "face": "(0001)", "cells_in_the_ending": 1, "outer_planes_before_relaxing": "Nb, B₂ at 1.7 Å", "on_the_relaxed_bare_face": "each element's outermost atom lies at a depth of 0.0 Å for Nb and 1.5 Å for B", "bare_work_function_eV": 4.62}, "film": {"formula": "Ir", "space_group": "Fm-3m", "lattice_lengths_A": [3.833, 3.833, 3.833], "face": "(111)", "cells_in_the_ending": 1, "outer_planes_before_relaxing": "Ir, Ir at 2.2 Å", "note": "The lattice lengths are the unstrained crystal's, and the bare levels the strained film's.", "bare_work_function_eV": 5.65}, "fit": "4 cells of Ir(111) on 3 of NbB₂(0001), with [1-10] along [1-100], in 24.9 Å² and 60 atoms; the film is strained by −1.0% and −1.0% in the plane and +0.7% along its normal", "values": {"work_of_separation_J_per_m2": 6.3, "shortest_distance_across_A": 2.52, "contact_potential_eV": 1.02}, "standard_errors": {}, "definitions": {"work_of_separation_J_per_m2": "The energy to part the interface into two relaxed slabs, with the film still strained.", "shortest_distance_across_A": "The shortest distance between an atom of the substrate and one of the film.", "contact_potential_eV": "The film's work function less the substrate's, on the bare faces that join."}, "search": ["the learned potential PET-MAD, with D3's dispersion, relaxed 32 placings of 2 pairs of endings, and has a work of separation of 6.42 J/m² for this one", "NbB₂ ends, before relaxing and in one cell of its face, in Nb, B₂ at 1.7 Å"], "other_endings": [], "bonding": "shortest distance across 2.52 Å (Ir–Nb, the film's atom first); contacts within 1.17 times their covalent radii and 0.7 Å of both atoms' shortest: Ir–Nb 36.1 per nm² at 2.52–3.20 Å", "structure": {"cell_A": [[0.0, 5.366, 0.0], [-4.647, -2.683, 0.0], [0.0, 0.0, 38.4]], "symbols": "B B Nb B B Nb B B Nb B B Nb B B Nb B B Nb B B Nb B B Nb B B Nb B B Nb B B Nb B B Nb Ir Ir Ir Ir Ir Ir Ir Ir Ir Ir Ir Ir Ir Ir Ir Ir Ir Ir Ir Ir Ir Ir Ir Ir", "substrate_atoms": 36, "positions_from_the_learned_potential_A": [[-3.1, 1.79, 6.74], [-1.55, 0.89, 6.74], [-3.1, -0.0, 8.37], [-3.1, 1.79, 10.04], [-1.55, 0.89, 10.04], [-3.1, 0.0, 11.7], [-3.1, 1.79, 13.36], [-1.55, 0.89, 13.36], [-3.1, 0.0, 15.02], [-3.1, 1.78, 16.7], [-1.55, 0.89, 16.7], [-3.13, -0.05, 18.28], [-0.0, 1.79, 6.74], [-3.1, 3.57, 6.74], [-0.0, 5.36, 8.37], [-0.0, 1.79, 10.04], [-3.1, 3.58, 10.04], [0.0, 0.0, 11.7], [0.0, 1.79, 13.36], [-3.1, -1.79, 13.36], [-4.65, 2.68, 15.02], [-0.0, 1.79, 16.67], [-3.1, 3.58, 16.67], [-4.61, -2.63, 18.28], [-1.55, 4.47, 6.74], [-0.0, 3.57, 6.74], [-1.55, 2.68, 8.37], [-1.55, 4.47, 10.04], [-0.0, 3.58, 10.04], [-1.55, 2.68, 11.7], [-1.55, 4.47, 13.36], [0.0, 3.58, 13.36], [-1.55, 2.68, 15.03], [-1.55, -0.89, 16.7], [-4.65, 0.9, 16.7], [-1.55, 2.69, 18.26], [-3.51, 1.97, 31.66], [-4.29, -2.05, 29.49], [-0.42, 4.66, 27.28], [-3.51, 1.97, 25.04], [-4.3, -2.08, 22.82], [-0.46, 4.58, 20.61], [-3.51, -0.71, 31.66], [-4.29, 0.63, 29.49], [-0.42, 1.98, 27.28], [-3.52, -0.72, 25.04], [-4.28, 0.62, 22.83], [-0.38, 1.95, 20.47], [-1.19, 3.31, 31.66], [-1.97, -0.71, 29.49], [-2.74, 3.32, 27.28], [-1.19, 3.32, 25.04], [-1.98, -0.71, 22.83], [-2.78, 3.33, 20.47], [-1.19, 0.63, 31.66], [-1.97, 1.97, 29.49], [-2.74, 0.63, 27.28], [-1.2, 0.63, 25.04], [-1.95, 2.0, 22.83], [-2.72, 0.68, 20.65]], "relaxed_positions_A": [[-3.1, 1.79, 6.74], [-1.55, 0.89, 6.74], [-3.1, -0.0, 8.37], [-3.1, 1.79, 10.04], [-1.55, 0.89, 10.04], [-3.1, 0.0, 11.7], [-3.1, 1.79, 13.36], [-1.55, 0.89, 13.36], [-3.1, 0.0, 15.0], [-3.1, 1.78, 16.7], [-1.55, 0.89, 16.7], [-3.14, -0.06, 18.27], [-0.0, 1.79, 6.74], [-3.1, 3.57, 6.74], [-0.0, 5.36, 8.37], [-0.0, 1.79, 10.04], [-3.1, 3.58, 10.04], [0.0, 0.0, 11.7], [0.0, 1.79, 13.36], [-3.1, -1.79, 13.36], [-4.65, 2.68, 15.0], [-0.0, 1.79, 16.65], [-3.1, 3.57, 16.65], [-4.61, -2.62, 18.27], [-1.55, 4.47, 6.74], [-0.0, 3.57, 6.74], [-1.55, 2.68, 8.37], [-1.55, 4.47, 10.04], [-0.0, 3.58, 10.04], [-1.55, 2.68, 11.7], [-1.55, 4.47, 13.36], [0.0, 3.58, 13.36], [-1.55, 2.68, 15.01], [-1.55, -0.9, 16.7], [-4.65, 0.89, 16.7], [-1.55, 2.68, 18.29], [-3.5, 1.99, 31.66], [-4.27, -2.03, 29.48], [-0.4, 4.68, 27.27], [-3.5, 1.99, 25.04], [-4.29, -2.06, 22.83], [-0.45, 4.6, 20.6], [-3.5, -0.69, 31.66], [-4.27, 0.65, 29.48], [-0.4, 2.0, 27.27], [-3.51, -0.7, 25.04], [-4.27, 0.64, 22.83], [-0.37, 1.97, 20.49], [-1.18, 3.33, 31.66], [-1.95, -0.69, 29.48], [-2.73, 3.34, 27.27], [-1.18, 3.34, 25.05], [-1.97, -0.69, 22.83], [-2.77, 3.35, 20.49], [-1.18, 0.65, 31.66], [-1.95, 1.99, 29.48], [-2.73, 0.65, 27.27], [-1.18, 0.65, 25.04], [-1.94, 2.02, 22.84], [-2.7, 0.7, 20.64]], "largest_force_eV_per_A": 0.024}, "run_times": ["structure search with the learned potential PET-MAD and D3 (60 atoms): 75 s on 16 vCPUs (Intel Xeon).", "r²SCAN+rVV10 relaxation of a slab in our DFT code, 3 runs (24 to 60 atoms): 30 to 93 s each on 16 vCPUs (AMD EPYC).", "r²SCAN+rVV10 single point of a slab in our DFT code, 3 runs (24 to 60 atoms): 26 to 84 s each on 16 vCPUs (AMD EPYC)."]}